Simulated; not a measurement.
{"formula": "Cs2MnPdBr6", "space_group": "Fm-3m", "property": "effective masses", "method": {"name": "r²SCAN+U+rVV10 without spin–orbit coupling or phonons, as the bare bands' conductivity masses, averaged over each edge's carriers at 300 K", "program": "The DFT code and BoltzTraP2 26.3.1", "known_error": "We have no test on magnets, whose masses depend strongly on the functional and the U."}, "notes": ["The distance to the next band is the least at one k-point, among the states within 0.1 eV of the edge.", "A density-of-states mass is that of one band with both spins which would hold as many carriers.", "Spin–orbit coupling splits a degenerate valence top, and in our tests on nine cubic crystals made the holes' density-of-states mass 1.8 times lighter.", "The moments are held in their order, which a real crystal may have lost at 300 K. Another order, even of nearly the same energy, can halve or double a heavy mass.", "These masses can depend strongly on the U, and with the same U two codes differed by a quarter in one of our tests. Real carriers in such a crystal may hop as small polarons, which are left out.", "The remaining notes are on the crystal's structure and ground state.", "r²SCAN+U+rVV10 can choose the wrong magnetic order, or give one to a crystal that really has none."], "caution": "Some of these results are doubtful; see the notes after them.", "values": {"electron_mass_mₑ": 0.4, "electron_density_of_states_mass_mₑ": 0.54, "effective_density_of_conduction_states_at_300_K_per_cm3": 9.8e+18, "conduction_bottom_at": "X", "distance_to_the_next_conduction_band_of_its_spin_eV": 1.59, "distance_to_the_conduction_bottom_of_the_other_spin_eV": 3.23, "hole_mass_mₑ": 1.4, "hole_density_of_states_mass_mₑ": 5.2, "effective_density_of_valence_states_at_300_K_per_cm3": 3e+20, "valence_top_at": "L", "distance_to_the_next_valence_band_of_its_spin_eV": 0.0, "distance_to_the_valence_top_of_the_other_spin_eV": 0.33}, "structure": {"cell": {"a": 10.632}, "sites": [["Cs", "8c", 0.25, 0.25, 0.25], ["Mn", "4a", 0, 0, 0], ["Pd", "4b", 0.5, 0.5, 0.5], ["Br", "24e", 0.2492, 0, 0]], "relaxed_in": "r²SCAN+U+rVV10 (U = 1.7 eV on Mn)", "starting_structure": "a calculated one from the Open Quantum Materials Database"}, "ground_state": {"method": "r²SCAN+U+rVV10", "program": "dft", "energy_above_hull_meV_per_atom": 45, "magnetic_order": "ferrimagnetic"}, "notes_on_the_results": {"notes": ["Two bands of one spin meet at the valence top, to within 5 meV.", "The gap of these bands, 0.24 eV, is well under HSE06's, 1.03, but HSE06 can overstate the gaps of such compounds, so either may be the nearer.", "The real crystal may be a metal, without these band edges.", "The remaining notes are on the crystal's structure and ground state.", "The crystal has moments on Pd, which has no U, and in our tests on such compounds so narrow a gap in r²SCAN+U+rVV10 was typically a seventh of HSE06's."]}, "run_times": {"this_property": ["r²SCAN+U+rVV10 single point with band energies, 6 runs (10 atoms, 5×5×5 k-mesh, spin-polarised): from 5 s (bands at 16 k-points) to 34 s (bands at 320 k-points) on 16 vCPUs, summing to 1.9 min.", "BoltzTraP2, band interpolation and Boltzmann transport (10 atoms, 9 bands, 462 irreducible k-points): 10 s on 4 vCPUs (AMD EPYC).", "Together these used 31 vCPU-minutes."]}}